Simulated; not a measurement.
{"formula": "Li2O", "space_group": "Fm-3m", "property": "point defect", "of": {"defect": "N on O's site"}, "method": {"name": "r²SCAN supercell at one k-point, searched from several starting structures in PBEsol, relaxed in VASP, given its energies by single points in our DFT code, corrected for its size, and set against HSE06's band edges", "program": "VASP 6.6.1 for the supercells' structures, with our DFT code for their energies, our DFT code for the band edges and the permittivity, our DFT code for the search for higher spins, and pydefect 0.10.1 for the correction", "known_error": "Twenty-four acceptors' levels were 0.26 eV from measured ones on average, and mostly too deep; formation energies were 0.5 eV off for Schottky and Frenkel pairs, nearly all in halides, and a like calculation of neutral oxygen vacancies was 0.8 eV off. All those tests but the oxygen vacancies' had VASP's energies for the supercells, and not our DFT code's. For those energies the cells weren't relaxed again in our DFT code, which would usually change the energies only slightly. A capture's relaxation and emission peak are more sensitive to that."}, "notes": ["The remaining notes are on the crystal's structure and ground state.", "The gap in r²SCAN is typically 20 to 30% too narrow, by our tests."], "caution": "Some of these results are doubtful; see the notes after them.", "structure": {"cell": {"a": 4.573}, "sites": [["Li", "8c", 0.25, 0.25, 0.25], ["O", "4a", 0, 0, 0]], "relaxed_in": "r²SCAN", "starting_structure": "a measured one from the Crystallography Open Database"}, "values": {"host_band_gap_eV": 6.66, "stable_charges": null, "transition_levels": [{"charges": "+3/+2", "above_valence_band_eV": null, "below_conduction_band_eV": null}, {"charges": "+2/+1", "above_valence_band_eV": 0.04, "below_conduction_band_eV": 6.61}, {"charges": "+1/0", "above_valence_band_eV": 1.22, "below_conduction_band_eV": 5.43}, {"charges": "0/-1", "above_valence_band_eV": 3.06, "below_conduction_band_eV": 3.6}], "formation_energy_with_fermi_level_at_valence_band_top_eV": {"+3": 0.16, "+2": 0.18, "+1": 0.23, "0": 1.45, "-1": 4.5}, "formation_energy_with_fermi_level_in_mid_gap_eV": 1.18, "growth_for_these_energies": {"favours_the_defect": "most", "chemical_potentials_from_elements_at_0_K_eV": {"N": -1.03, "O": -5.44}, "in_equilibrium_with": ["N₂ gas at 1000 K and 1 bar", "solid Li₃N from the Materials Project"]}, "unpaired_electrons": {"+3": 2, "+2": 1, "+1": 2, "0": 1, "-1": 0}, "capture_of_a_carrier": {"charge_before": 0, "captures": "electron", "zero_phonon_line_eV": 3.6, "relaxation_energy_eV": null, "mean_phonon_energy_meV": null, "huang_rhys_factor": null, "classical_barrier_to_nonradiative_capture_eV": null, "emission_peak_if_radiative_eV": null, "emission_width_at_300_K_eV": null}}, "ground_state": {"method": "r²SCAN", "program": "our DFT code", "energy_above_hull_meV_per_atom": 0, "magnetic_order": "none"}, "notes_on_the_results": {"notes": ["Charges from +3 to −1 were calculated, in a supercell of 81 atoms whose images lie 9.7 Å apart. There, at one mean-value k-point, away from Γ, VASP relaxed 16 defect structures with PBEsol, and then, with r²SCAN, the best at each charge that the defect held. A relaxation stops, often at its first step in the second functional, once it is predicted to gain under 4 meV more in the first or 8 meV in the second, and that gain is counted. One that runs out of steps may have up to 50 meV left. The size correction (after Kumagai and Oba) uses a static permittivity of 7.0.", "Aligned by the mean electrostatic potential, HSE06's valence-band top lies 0.82 eV below r²SCAN's, and its conduction-band bottom 0.08 eV above r²SCAN's, whose gap is 5.76 eV with the supercell's settings. Unless it is said below, a deep level stays put while those edges move, so its depth changes by that edge's shift.", "The formation energies and levels are from single points in our DFT code with r²SCAN, at the same k-point, on the structures that VASP relaxed: the perfect cell's and the defect's at charges of +3, +2, +1, 0 and −1. The elements' energies are our DFT code's too, as the chemical potentials are. The structures, the spins, the orbitals that decide which states count and the relaxation that follows a capture are VASP's. So are r²SCAN's own gap and band edges above, and the energy by which the perfect crystal traps a carrier, which therefore compares only roughly with the energies here.", "At a charge of −1, it has 8 Li at 1.95 Å, where O had 8 Li at 1.98 Å. At a charge of 0, with one unpaired electron and 74% of the atoms' spin on one N, it has 8 Li at 2.02 Å, where O had 8 Li at 1.98 Å. At a charge of +1, with two unpaired electrons and 72% of the atoms' spin on one N, it has 8 Li at 2.11 to 2.16 Å, where O had 8 Li at 1.98 Å. At a charge of +2, with one unpaired electron and 64% of the atoms' spin on one N, it has 1 O at 1.44 Å and 2 Li at 1.87 Å, where O had 8 Li at 1.98 Å, and lies 0.8 Å off the site, and one O atom has moved 1.0 Å towards the defect's site. At a charge of +3, with two unpaired electrons and 88% of the atoms' spin on one N and one O, it has 1 O at 1.29 Å and 2 Li at 1.95 Å, where O had 8 Li at 1.98 Å, and lies 0.9 Å off the site, and one O atom has moved 1.0 Å towards the defect's site.", "Where a closed shell's last filled and first empty orbitals lay close in energy and were at least partly localised, our DFT code relaxed it in r²SCAN both without spin and as a triplet. For the charge of +3, where they lay 0.32 eV apart, the triplet was then relaxed in VASP too, and there it lies 0.62 eV lower than the closed shell, and so takes its place. No state with opposed spins and no net moment was sought.", "At a charge of 0 the defect can capture an electron from the conduction-band bottom, which frees 3.60 eV. The energy that the atoms then give to phonons is too sensitive to the small forces that were left on the initial structure, so it isn't given, and nor is what follows from it. Any error in HSE06's gap passes into these energies.", "That near the valence-band top, and at so high a charge, (+2/+1) may not lie in the gap at all, given the error of the correction for the cell's size.", "This method gives each carrier all of its band edge's move from r²SCAN to HSE06, or none of it, though a carrier may really take a part. Carriers that several atoms near the defect share are given none, which may leave the calculated state too low at a charge of +3 and +1. That leaves the list of stable charges and the level (+3/+2) unsettled.", "These numbers aren't settled, and are only for information. The charges that came out stable are +3, +2, +1, 0 and −1. Counted from the valence-band top, the runs put the level (+3/+2) at 0.02 eV.", "N₂ and O₂ are taken as no richer than at 1000 K and 1 bar, and all else is at 0 K. With the Fermi level less than 2.15 eV below the conduction-band bottom its energy is below zero, so it would form until it had pushed the Fermi level back.", "The size correction reaches 3.0 eV, so the energy at a charge of +3 is less sure. The level (+2/+1) lies inside r²SCAN's own valence band, and would leave the gap if it moved with that edge to HSE06's. By this method, the last hole at a charge of +3 and +2 is bound hardly more deeply, if at all, than one that traps itself in the perfect crystal, which gains 0.48 eV with its self-interaction avoided. So it may belong or pass to the host, and those charges may not be stable. The charge +2 is stable by only 0.01 eV, which is within this method's error, so it may not be stable at all. Each charge's spin was chosen in PBEsol, unless a triplet was run as above, and at a k-point that splits degenerate levels, so a higher one may be the true one. Only the nearest neighbours are listed, so longer bonds may be left out. HSE06 often makes so wide a gap too narrow, by a few tenths of an eV or, in the widest, by over 2 eV, so levels may lie further from one edge or both than is given, and one just inside the true gap may be missed. The edges' error also passes into the formation energies of charged states, and of those with a shallow or localised carrier."]}, "run_times": {"this_property": ["Our DFT code, r²SCAN single point, 7 runs: from 1 s (3 atoms, 7×7×7 k-mesh) to 4.0 min (81 atoms, 1 k-point, charged cell) on 4 vCPUs, summing to 8.6 min.", "Our DFT code, HSE06 single point with band energies (3 atoms, 6×6×6 k-mesh, bands at 1 k-point): 3 s on 16 vCPUs (Intel Xeon).", "Our DFT code, r²SCAN single point with band energies (3 atoms, 9×9×9 k-mesh, bands at 4 k-points): 1 s on 4 vCPUs (AMD EPYC).", "Our DFT code, r²SCAN DFPT Γ-point phonons, permittivity and Born charges with their ground state (3 atoms, 7×7×7 k-mesh): 3 s on 4 vCPUs (AMD EPYC).", "pydefect, finite-size charge corrections, 22 runs: 2 to 3 s each on 4 vCPUs, summing to 48 s.", "Our DFT code, r²SCAN relaxation of a supercell's atoms, to compare its spins, 2 runs (81 atoms, 1 k-point): 37 s (2 steps) and 1.7 min (spin-polarised, 5 steps) on 4 vCPUs (Intel Xeon).", "Its runs, timed or not, include those on the perfect crystal, and any on an element, but not those behind its hull of competing phases."]}}